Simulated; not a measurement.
{"formula": "Hf2IrSi2", "space_group": "Immm", "property": "plasma frequency and Fermi velocity", "method": {"name": "r²SCAN", "program": "The DFT code and BoltzTraP2 26.3.1", "known_error": "In our tests on 28 metals, its plasma frequencies missed the measured ones by 13% in the median and were mostly too high, most of all in the magnets Fe and FeSn, at 1.7 and 2.6 times the measured."}, "notes": ["BoltzTraP2 interpolated the bands from 1024 irreducible k-points. The sums over the Fermi surface are at 300 K, without spin–orbit coupling. The plasma frequency is Drude's, unscreened. All electrons are taken to have one mean free path λ, which isn't calculated. Correlations that make electrons heavier are left out."], "structure": {"cell": {"a": 3.769, "b": 5.283, "c": 8.151}, "sites": [["Hf", "4i", 0, 0, 0.2931], ["Ir", "2b", 0, 0.5, 0.5], ["Si", "4g", 0, 0.2763, 0]], "relaxed_in": "r²SCAN", "starting_structure": "a calculated one from the Alexandria database"}, "values": {"plasma_frequency_eV": 3.87, "rms_fermi_velocity_1e5_m_per_s": 4.22, "resistivity_times_mean_free_path_1e-16_ohm_m2": 15.0, "lowest_plasma_frequency_eV": 2.98, "highest_plasma_frequency_eV": 4.86, "resistivity_times_mean_free_path_along_best_axis_1e-16_ohm_m2": 9.97, "resistivity_times_mean_free_path_along_worst_axis_1e-16_ohm_m2": 22.7}, "ground_state": {"method": "r²SCAN", "program": "dft", "energy_above_hull_meV_per_atom": 45, "magnetic_order": "none"}, "notes_on_the_results": {"notes": ["The plasma frequency is 4.86 eV along a, 3.55 along b and 2.98 along c, with a root mean square of 3.87. On their own k-mesh, these sums have 0.52 states per eV and atom at the Fermi level.", "The resistivity times λ is 9.97 × 10⁻¹⁶ Ω m² along a, 18.1 along b and 22.7 along c, with a harmonic mean of 15.0.", "The remaining notes are on the crystal's structure and ground state.", "The crystal lies 45 meV per atom above another structure of this formula, one from Alexandria in space group P4/mbm."]}, "run_times": {"this_property": ["r²SCAN single point with band energies, 4 runs (5 atoms, 576 k-points): from 9 s (bands at 152 k-points) to 23 s (bands at 408 k-points) on 4 vCPUs, summing to 66 s.", "r²SCAN single point with band energies (5 atoms, 576 k-points, bands at 1,024 k-points): 13 s on 16 vCPUs (Intel Xeon).", "BoltzTraP2, band interpolation and Boltzmann transport, 3 runs (5 atoms, 4 bands): from 4 s (152 irreducible k-points) to 8 s (1,024 irreducible k-points) on 4 vCPUs (AMD EPYC), summing to 17 s.", "Together these used 9.0 vCPU-minutes."]}}